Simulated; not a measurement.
{"formula": "CaNi4Ga", "space_group": "Cmmm", "property": "relaxed structure and formation energy", "method": {"name": "r²SCAN", "program": "dft", "known_error": "On alloys and other crystals with few anions or none in our tests, it missed measured formation enthalpies by 0.05 eV per atom and volumes by 1.5% on average. Its competing phases and elements may have used any of our builds. Put on one zero, their energies agreed within 0.13 meV per atom in nine of ten, but about one magnetic run in fifty ended in another state."}, "notes": ["A learned potential took the relaxation's first steps, and DFT finished it. No distortion of lower symmetry was looked for, except any that an order of spins or orbitals brings, so the crystal may be unstable against one.", "The hull is built from a list of measured and predicted phases of these elements, in the same method. Most of those were relaxed by a learned potential and then loosely by DFT, which in a few left the potential's cell as it was.", "In our tests the cohesive energies of 22 transition metals missed by 0.4 eV per atom on average, and a compound carries its elements' errors in proportion.", "The states at the Fermi level are averaged over about 0.1 eV.", "A label such as Ni1 counts that element's sites, in the structure's order.", "The formation energy is relative to fcc Ca, ferromagnetic fcc Ni and α-Ga.", "Our list of phases has no other structure of this formula, so none was compared.", "This is the lowest state found from eight collinear starts."], "values": {"formation_energy_eV_per_atom": -0.284, "energy_above_hull_meV_per_atom": 0, "cohesive_energy_eV_per_atom": 4.21, "band_gap_eV": 0.0, "states_at_fermi_level_per_eV_per_atom": 0.66, "unenhanced_sommerfeld_coefficient_mJ_per_K2_per_mol_of_atoms": 1.55, "density_g_per_cm3": 6.87, "volume_Å3_per_atom": 13.88, "magnetic_order": "none", "dimensions_of_bonding": 3, "is_polar": false, "nearest_neighbours_Å": {"Ni–Ni": 2.42, "Ni–Ga": 2.46, "Ca–Ni": 2.8}, "neighbours": {"Ca": "14 Ni (2 at 2.80, 4 at 2.88 and 8 at 3.16 Å) and 4 Ga at 3.16 Å", "Ni1": "6 Ni (4 at 2.42 and 2 at 2.47 Å), 2 Ga at 2.47 Å and 4 Ca at 3.16 Å [icosahedron]", "Ni2": "7 Ni (4 at 2.42, 2 at 2.80 and 1 at 2.95 Å), 2 Ga at 2.46 Å and 3 Ca (1 at 2.80 and 2 at 2.88 Å)", "Ga": "8 Ni (4 at 2.46 and 4 at 2.47 Å) and 4 Ca at 3.16 Å [icosahedron]"}, "shortest_distances_of_other_pairs_Å": {"Ca–Ca": 3.94, "Ga–Ga": 3.94}, "lowest_mixture_of_other_formulas": [{"formula": "CaNi3Ga2", "space_group": "P6/mmm", "share_of_atoms": 0.5, "formation_energy_eV_per_atom": -0.461, "structure_is_from": "OQMD"}, {"formula": "Ca2Ni7", "space_group": "R-3m", "share_of_atoms": 0.375, "formation_energy_eV_per_atom": -0.105, "structure_is_from": "the Materials Project"}, {"formula": "Ni", "share_of_atoms": 0.125}], "energy_above_that_mixture_meV_per_atom": -14}, "structure": {"cell": {"a": 4.947, "b": 8.537, "c": 3.943}, "sites": [["Ca", "2a", 0, 0, 0], ["Ni", "4f", 0.25, 0.25, 0.5], ["Ni", "4i", 0, 0.3275, 0], ["Ga", "2c", 0.5, 0, 0.5]], "relaxed_in": "r²SCAN", "before_relaxation": {"source": "a guess, made by putting other elements into another crystal's structure, and relaxing or resizing it with learned potentials", "space_group": "Cmmm", "cell": {"a": 4.961, "b": 8.536, "c": 3.94}, "sites": [["Ca", "2a", 0, 0, 0], ["Ni", "4f", 0.25, 0.25, 0.5], ["Ni", "4i", 0, 0.33, 0], ["Ga", "2c", 0.5, 0, 0.5]]}}, "notes_on_the_results": {"notes": ["The relaxed crystal is itself among the listed phases, one built by analogy with a form of CeNi₄Ga."]}, "run_times": {"relaxation_and_ground_state": ["The learned potential PET-OMat, first guess at the structure, which DFT may not use (6 atoms): 7 s on 4 vCPUs (Intel Xeon).", "r²SCAN single point, 12 runs: from 8 s (6 atoms, 360 k-points, light settings) to 29 s (6 atoms, 1,100 k-points, spin-polarised) on 4 vCPUs (AMD EPYC), summing to 3.5 min.", "r²SCAN single point (12 atoms, 180 k-points, spin-polarised, light settings): 9 s on 16 vCPUs (AMD EPYC).", "r²SCAN relaxation, 2 runs (6 atoms, 504 k-points, spin-polarised, 5 steps): 14 s each on 16 vCPUs (AMD EPYC).", "r²SCAN single point with band energies (6 atoms, 576 k-points, bands at 408 k-points): 7 s on 16 vCPUs (AMD EPYC).", "Together these used 26 vCPU-minutes."]}}